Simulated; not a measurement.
{"formula": "Mg2Ni2RhO6", "space_group": "C2/m", "property": "electric field gradients and quadrupole couplings", "method": {"name": "r²SCAN+U (U = 2.4 eV on Ni)", "program": "our DFT code", "known_error": "In our tests on 74 crystals, none a known magnet or with a U, 83 quadrupole couplings lay typically 10% from the measured ones, but small ones can be far off, and in four salts with nearly degenerate d orbitals Fe's Mössbauer splittings were mostly 1.6 to 3 times too large."}, "notes": ["The gradients are for atoms at rest. Vzz is the tensor's principal value of largest size. A coupling is the size of eQVzz/h, for the isotope's tabulated quadrupole moment Q (Stone, IAEA, INDC(NDS)-0833, 2021). A site's number counts its element's sites in the structure's order.", "The gradient at Ni is less sure than the known error says. In our repeats of gradients over 0.3 × 10²¹ V/m² that passed our other checks, our DFT code's and VASP's sizes differed by over a quarter at 17 of 48 sites of Ni and 12 of 44 of Ir, against 4% of all others.", "The gradients are those of the magnetic state, whose order, uneven filling of the orbitals or slight distortion can give a site a gradient or an asymmetry that the structure's symmetry forbids. Where it makes a site's atoms differ, the largest is given. An NQR line leaves out the hyperfine field of that order, which would split it.", "The remaining notes are on the crystal's structure and ground state.", "r²SCAN+U can choose the wrong magnetic order, or give one to a crystal that really has none."], "caution": "Some of these results are doubtful; see the notes after them.", "structure": {"cell": {"a": 5.239, "b": 8.764, "c": 5.122, "beta": 110.69}, "sites": [["Mg", "4g", 0, 0.1728, 0], ["Ni", "4h", 0, 0.3408, 0.5], ["Rh", "2c", 0, 0, 0.5], ["O", "4i", 0.23, 0, 0.262], ["O", "8j", 0.2286, 0.1713, 0.7351]], "relaxed_in": "r²SCAN+U (U = 2.4 eV on Ni)", "starting_structure": "a calculated one from the Alexandria database"}, "values": {"sites": {"Mg": {"Vzz_1e21_V_per_m2": -0.19, "asymmetry": 0.24, "Vzz_axis": "towards a neighbouring O", "isotope": "25Mg", "quadrupole_coupling_size_MHz": 0.915, "highest_NQR_line_MHz": 0.271}, "Ni": {"Vzz_1e21_V_per_m2": 4.98, "asymmetry": 0.01, "isotope": "61Ni", "quadrupole_coupling_size_MHz": 19.5, "highest_NQR_line_MHz": 9.76}, "Rh": {"Vzz_1e21_V_per_m2": -8.66, "asymmetry": 0.38}, "O1": {"Vzz_1e21_V_per_m2": 3.98, "asymmetry": 0.61, "isotope": "17O", "quadrupole_coupling_size_MHz": 2.46, "highest_NQR_line_MHz": 0.695}, "O2": {"Vzz_1e21_V_per_m2": 5.81, "asymmetry": 0.2, "isotope": "17O", "quadrupole_coupling_size_MHz": 3.6, "highest_NQR_line_MHz": 1.07}}}, "ground_state": {"method": "r²SCAN+U", "program": "our DFT code", "energy_above_hull_meV_per_atom": 88, "magnetic_order": "ferrimagnetic"}, "notes_on_the_results": {"notes": ["At Ni, Rh, O1 and O2, a coarser mesh of k-points may change the gradient by up to a quarter, or by 0.04 × 10²¹ V/m² where it is small.", "The remaining notes are on the crystal's structure and ground state.", "The electrons with a U may settle in several states, and this is the lowest that a search found in this cell.", "The crystal comes out as a metal with its U, which suits insulators: a U favours moments, and an order of charges or orbitals that would open a gap can be missed.", "The ground state leaves out spin–orbit coupling, which is strong on Rh, and can change or remove the moments, and with them the order and any gap."]}, "run_times": {"this_property": ["Our DFT code, r²SCAN+U single point with electric field gradients, 2 runs (11 atoms, spin-polarised): 52 s (768 k-points) and 1.9 min (1,728 k-points) on 16 vCPUs."]}}